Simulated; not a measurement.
{"formula": "Sc3GaTe2", "space_group": "C2/m", "property": "band gap", "method": {"name": "HSE06, without phonons or spin–orbit coupling, but for the values that name the coupling", "program": "dft", "known_error": "In our tests HSE06 closed several narrow gaps, of up to 0.3 eV, and an optical one of 0.75 eV. A zero can also be false where the real crystal has a lower symmetry."}, "notes": ["The calculation keeps the crystal's symmetry, so it could miss a gap that needs orbitals or charges to order, or atoms to pair."], "structure": {"cell": {"a": 7.053, "b": 12.223, "c": 7.164, "beta": 109.22}, "sites": [["Sc", "4i", 0.2794, 0, 0.7776], ["Sc", "8j", 0.2474, 0.3235, 0.7733], ["Ga", "4g", 0, 0.3322, 0], ["Te", "2a", 0, 0, 0], ["Te", "2d", 0, 0.5, 0.5], ["Te", "4h", 0, 0.1606, 0.5]], "relaxed_in": "r²SCAN", "starting_structure": "a calculated one from the Alexandria database"}, "values": {"band_gap_eV": 0.0, "band_gap_with_spin_orbit_eV": 0.0}, "ground_state": {"method": "r²SCAN", "program": "dft", "energy_above_hull_meV_per_atom": 48, "band_gap_eV": 0.0, "band_gap_with_spin_orbit_eV": 0.0, "magnetic_order": "none"}, "notes_on_the_results": {"notes": ["When HSE06 is made self-consistent with spin–orbit coupling, there is still no gap."]}, "run_times": {"this_property": ["HSE06 single point with band energies (12 atoms, 4×4×4 k-mesh, bands at 8 k-points): 36 s on 16 vCPUs (AMD EPYC).", "r²SCAN+SOC single point with band energies (12 atoms, 96 k-points, with a search for the band edges over many further k-points): 45 s on 16 vCPUs (Intel Xeon).", "HSE06+SOC single point with band energies (12 atoms, 4×4×4 k-mesh, bands at 1 k-point): 5.2 min on 32 vCPUs (Intel Xeon).", "Together these used 3.1 vCPU-hours."]}}